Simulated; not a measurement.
{"formula": "ZnO", "space_group": "P6_3mc", "property": "a dopant's or impurity's charge states, levels and formation energy", "of": {"defect": "P on Zn's site"}, "series": ["Guests on Zn's site in ZnO (P6_3mc)", "P on Zn's site in different crystals"], "results": {"r²SCAN": {"method": {"name": "r²SCAN supercell at one k-point, searched from several starting structures in PBEsol, corrected for its size, and set against HSE06's band edges, with the energies of the states that are stable or nearly so from a larger supercell of 140 atoms", "program": "VASP 6.6.1 for the supercells and the alignment of the band edges, and our DFT code for the host's permittivities, gap in HSE06 and competing phases, with our own scripts for the search, the relaxations and the size correction", "known_error": "As it's run here, against 16 measured levels of s and p elements on a site (12 in Si or Ge), this method was 0.09 eV off on average, or 7% of the gap (34% at worst), where guessing mid-gap is 31% off. That passed our mark. It gave no value for 2 more. The tests of the method as it's run here weren't blind: the calculation, and our rules for which values count, were refined after results on those cases had been seen, though nothing was fitted to them. Formation energies were checked only for 8 interstitial 3d metals in Si, and were 0.43 eV (16%) from measured ones on average, and mostly too low.", "formation_energies": "They are VASP's, all lowered by 0.12 eV, which is our DFT code's difference from it on single points at a charge of +3, each with its own elements. That is because VASP's PAW files here are lighter."}, "values": {"host_band_gap_in_HSE06_eV": 2.54, "stable_charges": [3, 2], "further_charges_may_be_stable": true, "transition_levels": [{"charges": "+3/+2", "above_valence_band_eV": null, "below_conduction_band_eV": null}], "formation_energy_with_fermi_level_at_valence_band_top_eV": {"+3": -5.29, "+2": null}, "formation_energy_with_fermi_level_in_mid_gap_eV": -1.48, "growth_for_these_energies": {"favours_the_defect": "most", "chemical_potentials_from_elements_at_0_K_eV": {"P": -0.73, "Zn": 0.0}, "in_equilibrium_with": ["elemental Zn", "solid Zn₃(PO₄)₂ from the Materials Project"]}}, "bader_charges": {"method": "Bader's partition of r²SCAN's density in our DFT code, on VASP's structures and spins, in units of e. They are usually much smaller than formal charges.", "by_the_cell's_charge": {"+3": {"guest": 3.86, "atom_that_it_replaces": 1.29, "nearest_neighbours": [{"element": "O", "count": 4, "mean_charge": -1.51, "in_the_perfect_crystal": -1.29}]}}}, "second_code": {"method": "Our DFT code repeated the stable states in r²SCAN as single points on VASP's structures and spins, with its own PAW files and its own energies of the elements. It then searched each for a lower electronic state, with the spin free and the atoms held. The structures, the band edges, any change in a larger supercell and any hydrogen-like estimate are taken from the first calculation, so those aren't checked.", "formation_energy_from_the_elements_in_mid_gap": {"VASP_eV": -2.09, "dft_eV": -2.21, "difference_as_percent": -5.7}, "search_by_charge": {"+3": "It found no state more than 0.05 eV lower."}}}, "HSE06": {"method": {"name": "HSE06 supercell at one k-point, with the atoms relaxed from where r²SCAN left them after a search in PBEsol, and corrected for its size, with r²SCAN's changes of energy in a larger supercell of 140 atoms", "program": "Our DFT code, after the semilocal runs in VASP 6.6.1, with our own scripts for the search, the relaxations and the size correction", "known_error": "As it's run here, against 18 measured levels of s and p elements on a site (13 in Si or Ge), this method was 0.08 eV off on average, or 9% of the gap (36% at worst), and mostly too high, where guessing mid-gap is 32% off. That passed our mark. The tests of the method as it's run here weren't blind: the calculation, and our rules for which values count, were refined after results on those cases had been seen, though nothing was fitted to them."}, "values": {"host_band_gap_eV": 2.54, "stable_charges": null, "transition_levels": [{"charges": "+3/+2", "above_valence_band_eV": null, "below_conduction_band_eV": null}, {"charges": "+2/+1", "above_valence_band_eV": null, "below_conduction_band_eV": null}, {"charges": "+1/0", "above_valence_band_eV": null, "below_conduction_band_eV": null}]}}, "DD-RSH-CAM": {"method": {"name": "DD-RSH-CAM supercell at one k-point, with the atoms relaxed from where r²SCAN left them after a search in PBEsol, and corrected for its size, with r²SCAN's changes of energy in a larger supercell of 140 atoms", "program": "Our DFT code, after the semilocal runs in VASP 6.6.1, with our own scripts for the search, the relaxations and the size correction", "known_error": "As it's run here, against 16 measured levels of s and p elements on a site (13 in Si or Ge), this method was 0.10 eV off on average, or 10% of the gap (42% at worst), and mostly too high, where guessing mid-gap is 31% off. That passed our mark. It gave no value for 2 more. The tests of the method as it's run here weren't blind: the calculation, and our rules for which values count, were refined after results on those cases had been seen, though nothing was fitted to them."}, "values": {"host_band_gap_eV": 3.94, "stable_charges": null, "transition_levels": [{"charges": "+3/+2", "above_valence_band_eV": null, "below_conduction_band_eV": null}, {"charges": "+2/+1", "above_valence_band_eV": null, "below_conduction_band_eV": null}, {"charges": "+1/0", "above_valence_band_eV": null, "below_conduction_band_eV": null}]}}}, "agreement": "This defect has settled charges or levels only in r²SCAN, so no other functional confirms them.", "formation_energy_from_the_elements_in_mid_gap": {"about": "The guest comes from its element at 0 K, and any atom that it replaces returns to its own, so no compound limits their chemical potentials. The Fermi level is in the middle of HSE06's gap, and each method has its own lowest charge there. The elements have r²SCAN's structures and magnetic orders in each method, but for weak moments and moves worth under 0.05 eV, and any change that r²SCAN found in a larger supercell is added in each. Unless it's noted otherwise, the r²SCAN and rev-vdW-DF2 values are VASP's, shifted by our DFT code's difference from it on single points in r²SCAN. The HSE06 value comes from the same code and supercells as its levels, with no dispersion forces. The rev-vdW-DF2 value comes from single points in VASP on r²SCAN's structures and spins, at each charge within 0.5 eV of the lowest in r²SCAN. HSE06's and rev-vdW-DF2's formation energies haven't been checked against measurements.", "r²SCAN": {"program": "VASP, shifted towards our DFT code", "charge": 3, "energy_eV": -2.21}, "HSE06": {"program": "our DFT code", "charge": 3, "energy_eV": -2.59, "by_charge_with_fermi_level_at_valence_band_top_eV": {"+3": -6.4}}, "rev-vdW-DF2": {"program": "VASP, shifted towards our DFT code", "charge": 3, "energy_eV": -2.15}, "agreement": {"on_the_sign": "they agree", "spread_eV": 0.44, "spread_as_percent_of_the_mean_size": 19}}, "explaining_quantities": {"about": "These are for the first supercell, and the charges that came out stable, except those whose energy is only an estimate. Each functional relaxes from the last one's structure, and stops once it's predicted to gain under 8 meV more (16 in r²SCAN, after its first step), so distances may be a few hundredths of an Å off its own minimum, or still the last one's. One k-point can split bonds that should be equal, by as much as 6% for a soft centre in a narrow gap, and so a splitting of that size doesn't show a real distortion. A guest's move off its site may be false too. Orbitals are Kohn–Sham ones at the supercell's one k-point, which misses the band edges, and count from that functional's own valence-band top with no correction for the cell's charge, so they aren't transition levels. The nearest atoms needn't all be bonded.", "host_band_edges_on_r²SCAN's_structure_with_the_mean_potentials_aligned": {"r²SCAN": {"valence_band_top_eV": 0.0, "conduction_band_bottom_eV": 1.23}, "HSE06": {"valence_band_top_eV": -0.91, "conduction_band_bottom_eV": 1.63}}, "host_static_permittivity_in_r²SCAN_principal_values": [8.8, 8.8, 9.7], "r²SCAN": {"moments_and_shares": "within VASP's atomic spheres", "nearest_atoms_of_the_replaced_atom_Å": {"O": [1.97, 1.97, 1.97, 1.98]}, "by_charge": {"+3": {"nearest_atoms_Å": {"O": [1.56, 1.56, 1.56, 1.56]}, "guest_off_its_site_Å": 0.03, "largest_move_of_a_host_atom_Å": 0.43, "the_cell's_moment_μB": 0, "highest_filled_orbital": {"eV": -0.19, "percent_on_the_guest": 0}, "lowest_empty_orbital": {"eV": 1.86, "percent_on_the_guest": 1}}}}, "HSE06": {"moments_and_shares": "Hirshfeld's and Voronoi's, in our DFT code", "nearest_atoms_of_the_replaced_atom_Å": {"O": [1.97, 1.97, 1.97, 1.98]}, "by_charge": {"+3": {"is_settled": false, "nearest_atoms_Å": {"O": [1.56, 1.56, 1.56, 1.56]}, "guest_off_its_site_Å": 0.01, "largest_move_of_a_host_atom_Å": 0.42, "the_cell's_moment_μB": 0, "highest_filled_orbital": {"eV": -0.21, "percent_on_the_guest": 0}, "lowest_empty_orbital": {"eV": 3.18, "percent_on_the_guest": 1}}}}, "DD-RSH-CAM": {"moments_and_shares": "Hirshfeld's and Voronoi's, in our DFT code", "nearest_atoms_of_the_replaced_atom_Å": {"O": [1.97, 1.97, 1.97, 1.98]}, "by_charge": {"+3": {"is_settled": false, "nearest_atoms_Å": {"O": [1.55, 1.55, 1.55, 1.55]}, "guest_off_its_site_Å": 0.02, "largest_move_of_a_host_atom_Å": 0.43, "the_cell's_moment_μB": 0, "highest_filled_orbital": {"eV": -0.23, "percent_on_the_guest": 0}, "lowest_empty_orbital": {"eV": 4.56, "percent_on_the_guest": 1}}}}}, "structure": {"host": {"relaxed_in": "r²SCAN", "relaxed_by": "our DFT code", "cell": {"a": 3.235, "c": 5.212}, "sites": [["Zn", "2b", "1/3", "2/3", 0], ["O", "2b", "1/3", "2/3", 0.3796]], "starting_structure": "a measured one from the Crystallography Open Database"}, "defect_in_r²SCAN": {"supercell_vectors_Å": [[9.706, 0.0, 0.0], [4.853, 8.406, 0.0], [0.0, 0.0, 10.423]], "the_16_nearest_atoms_from_the_guest_by_charge_Å": {"+3": [["O", 0.02, 0.01, 1.56], ["O", 0.01, 1.47, -0.51], ["O", 1.29, -0.72, -0.51], ["O", -1.28, -0.73, -0.52], ["O", 0.0, 0.01, -3.26], ["Zn", -1.72, -0.98, 2.61], ["Zn", 1.72, -0.99, 2.61], ["Zn", 0.0, 1.99, 2.61], ["Zn", -1.59, -2.88, 0.0], ["Zn", -1.61, -0.93, -2.73], ["Zn", 1.62, -2.88, -0.01], ["Zn", 0.0, 1.86, -2.73], ["Zn", -3.31, 0.08, 0.0], ["Zn", 1.61, -0.93, -2.74], ["Zn", -1.69, 2.86, 0.0], ["Zn", 3.33, 0.08, 0.0]]}}}, "notes": {"on all the methods": ["Charges from +3 to +1 were calculated, in a supercell of 72 atoms whose images lie 9.7 Å apart. There, at one mean-value k-point, away from Γ, VASP relaxed 17 defect structures with PBEsol, and then, with r²SCAN, the best at each charge that the defect held. A relaxation stops, often at its first step in the second functional, once it is predicted to gain under 4 meV more in the first or 8 meV in the second (16 after its first step), and that gain is counted. One that runs out of steps may have up to 50 meV left. The size correction (after Kumagai and Oba) uses a static permittivity of 8.8 to 9.7 by axis. Of the structures in PBEsol, 4 began from random distortions, at a charge of +3. Where PBEsol left other forms near the best there, the lowest few were relaxed in r²SCAN too. Last, one in PBEsol began from the best structure of a nearby charge. That stage found no clearly lower state that is counted.", "Only the nearest neighbours are listed, so longer bonds may be left out.", "Every value leaves out spin–orbit coupling, which in r²SCAN narrows the host's gap by 0.02 eV (2%).", "The host was relaxed with its symmetry kept. On a coarser k-mesh that both codes took, VASP's gap with the supercell's PAW files differs from our DFT code's in HSE06 by −0.058 eV (−2.3%), and in DD-RSH-CAM by −0.083 eV (−2.1%). The conduction-band bottom is set by our DFT code's gap, so depths below it from VASP's cells would change by as much against VASP's own.", "DD-RSH-CAM's share of exact exchange comes from the electronic permittivity in r²SCAN, and wasn't made self-consistent. Fitted to the screening in the random-phase approximation on r²SCAN's bands, its inverse range is 1.40 Å⁻¹.", "The search can still miss a lower structure. In 91 settled defects of a random sample, twelve further random starting structures at each charge that they held lowered the least energy at some Fermi level by over 0.1 eV in 11, in r²SCAN's first supercell. The median of those falls was 0.4 eV (17% of the gap), and the largest 1.9 eV. Counting unstable charges too, 27 of 424 states fell by over 0.1 eV. This record's values include no such further random structures.", "To scale any error here, 0.1 eV is 3.9% of this crystal's gap in HSE06. The tests and other runs of ours that the methods' notes cite mostly used earlier builds of the programs."], "on r²SCAN": ["Aligned by the mean electrostatic potential, HSE06's valence-band top lies 0.92 eV below r²SCAN's, and its conduction-band bottom 0.40 eV above r²SCAN's, whose gap is 1.23 eV with the supercell's settings. Unless it is said below, a deep level stays put while those edges move, so its depth changes by that edge's shift.", "With r²SCAN, VASP also relaxed the states that are stable or nearly so in a larger supercell, of 140 atoms whose images lie 12.4 Å apart, and corrected them likewise. That changed their energies by −0.20 eV at +3. The results include those changes, while the structures are the first cell's. Any other charge takes the change of the nearest one that was repeated. Counting from the valence-band top, the first cell alone gave (+3/+2) not settled; (+2/+1) not settled; (+1/0) not settled. A still larger cell might move the formation energy by up to as much again, either way.", "The level (+3/+2) isn't settled: at a charge of +2, no state was found that holds its electron, but with a calculated band mass of 0.2 free-electron masses that would be bound too tightly for a hydrogen-like model. It isn't known whether the defect can turn negative.", "At a charge of +3, it has 4 O at 1.56 Å, where Zn had 4 O at 1.97 Å.", "At a charge of +1 it or the atoms near it can rearrange, but the best such structure that was found misses being stable by 0.68 eV where it comes nearest: it has 3 O at 1.65 Å, where Zn had 4 O at 1.97 Å (of which 1 O is now 2.98 Å away), and one O atom has moved 1.0 Å away from the defect's site.", "These further numbers aren't settled. With a calculated band mass of 0.2 free-electron masses, a hydrogen-like model would bind the electron at a charge of +2 by roughly 0.3 eV, though it doesn't hold for so tight an orbit.", "Whether a charge more negative than +2 is stable isn't known, since that turns on an energy that this method can't give.", "These numbers aren't settled, and are only for information. With the Fermi level at the valence-band top, the formation energy came out at −3.00 eV or less at a charge of +2, −0.59 eV or less at +1 and 1.92 eV or less at 0. A bound isn't a run's energy, but that of the next charge with a weakly bound carrier added.", "O₂ is taken as no richer than at 1000 K and 1 bar, and all else is at 0 K. With the Fermi level less than 1.76 eV above the valence-band top its energy is below zero, so it would form until it had pushed the Fermi level back.", "The size correction reaches 2.3 eV in the first supercell, so the energy at a charge of +3 is less sure. HSE06 often makes so wide a gap too narrow, by a few tenths of an eV or, in the widest, by over 2 eV, so levels may lie further from one edge or both than is given, and one just inside the true gap may be missed. The edges' error also passes into the formation energies of charged states, and of those with a shallow or localised carrier.", "The chemical potentials rest on energies at 0 K in r²SCAN, by our DFT code, of the elements, the host and any competing phases, each relaxed within its symmetry and searched for lower magnetic states in small cells. Those phases were picked from lists of known and predicted crystals by earlier calculations and learned potentials' estimates, so one may have been missed. Unmeasured cells that seem to be only the host with a little of the guest weren't counted."], "on HSE06": ["Our DFT code then relaxed the perfect cell and three of the defect's structures in HSE06, on the same lattice. The perfect cell's atoms moved by up to 0.01 Å, which gained 0.00 eV, and the defect's structures were given the same moves beforehand. The valence-band top and the gap of 2.54 eV are HSE06's by our DFT code for the crystal's own cell, whose atoms were relaxed likewise, but on a k-mesh and with its symmetry kept. That hardly changed the gap.", "At each structure's end our DFT code searched for a lower electronic state, with the net spin free. The atoms were held in that search, so it can miss a state that is lower only once they have moved. For the states that count it found none more than 0.03 eV lower.", "With r²SCAN, VASP also relaxed the states that are stable or nearly so in a larger supercell, of 140 atoms whose images lie 12.4 Å apart, and corrected them likewise. That changed their energies by −0.20 eV at +3. HSE06 wasn't run in that cell, and its energies at those charges are given the same changes. Any other charge takes the change of the nearest one that was repeated.", "As the Fermi level rises through the gap, the defect's charge seems to go from +3 to +2, then +1, then 0. (+3/+2) isn't settled: at a charge of +2, no state was found that holds its electron, but with a calculated band mass of 0.2 free-electron masses that would be bound too tightly for a hydrogen-like model. (+2/+1) isn't settled: at a charge of +2, no state was found that holds its electron, but with a calculated band mass of 0.2 free-electron masses that would be bound too tightly for a hydrogen-like model. (+1/0) isn't settled: at a charge of +1, a further electron may well be held like the one before it, but this method can't show by how much. It isn't known whether the defect can turn negative.", "Counting from the valence-band top, the study from r²SCAN's energies, in the same gap, has (+3/+2) not settled; (+2/+1) not settled; (+1/0) not settled. Not all of that study's levels are settled.", "At a charge of +3, it has 4 O at 1.56 Å, where Zn had 4 O at 1.97 Å.", "In HSE06 some of the charge is in a band at a charge of +2, so that state is left out.", "The defect's own relaxation in HSE06 gained 0.02 eV at +3 and 0.02 eV at +1.", "These further numbers aren't settled. A state at a charge of +2 isn't counted, since some of the charge is in a band. If it is counted, then by HSE06's own states, at +3, +2 and +1, (+3/+2) lies 0.31 eV below the conduction-band bottom, and (+2/+1) lies 0.99 eV inside the conduction band. The energy of so spread an electron depends on the cell. At its one k-point, the perfect crystal's lowest empty level lies 0.87 eV above the conduction-band bottom, and the electron gains up to 0.15 eV by exchange with itself.", "HSE06 often makes so wide a gap too narrow, by a few tenths of an eV or, in the widest, by over 2 eV, so levels may lie further from one edge or both than is given, and one just inside the true gap may be missed."], "on DD-RSH-CAM": ["Our DFT code then relaxed the perfect cell and three of the defect's structures in DD-RSH-CAM, on the same lattice. The perfect cell's atoms moved by up to 0.01 Å, which gained 0.01 eV, and the defect's structures were given the same moves beforehand. The valence-band top and the gap of 3.94 eV are DD-RSH-CAM's by our DFT code for the crystal's own cell, whose atoms were relaxed likewise, but on a k-mesh and with its symmetry kept. That hardly changed the gap. DD-RSH-CAM's share of exact exchange falls from 100% at short range to 23% at long range, which is the inverse of the crystal's electronic permittivity, and is half way between at 0.3 Å.", "At each structure's end our DFT code searched for a lower electronic state, with the net spin free. The atoms were held in that search, so it can miss a state that is lower only once they have moved. For the states that count it found none more than 0.03 eV lower.", "With r²SCAN, VASP also relaxed the states that are stable or nearly so in a larger supercell, of 140 atoms whose images lie 12.4 Å apart, and corrected them likewise. That changed their energies by −0.20 eV at +3. DD-RSH-CAM wasn't run in that cell, and its energies at those charges are given the same changes. Any other charge takes the change of the nearest one that was repeated.", "As the Fermi level rises through the gap, the defect's charge seems to go from +3 to +2, then +1, then 0. (+3/+2) isn't settled: at a charge of +2, no state was found that holds its electron, but with a calculated band mass of 0.2 free-electron masses that would be bound too tightly for a hydrogen-like model. (+2/+1) isn't settled: at a charge of +2, no state was found that holds its electron, but with a calculated band mass of 0.2 free-electron masses that would be bound too tightly for a hydrogen-like model. (+1/0) isn't settled: at a charge of +1, a further electron may well be held like the one before it, but this method can't show by how much. It isn't known whether the defect can turn negative.", "Counting from the valence-band top, the study from r²SCAN's energies, in HSE06's gap of 2.5 eV, has (+3/+2) not settled; (+2/+1) not settled; (+1/0) not settled. Not all of that study's levels are settled.", "At a charge of +3, it has 4 O at 1.55 Å, where Zn had 4 O at 1.97 Å.", "At a charge of +1 it can rearrange, but the best such structure that was found misses being stable by 0.68 eV where it comes nearest: it has 3 O at 1.62 Å, where Zn had 4 O at 1.97 Å (of which 1 O is now 3.01 Å away), and one O atom has moved 1.0 Å away from the defect's site.", "In DD-RSH-CAM some of the charge is in a band at a charge of +2, so that state is left out.", "The defect's own relaxation in DD-RSH-CAM gained 0.06 eV at +3 and 0.06 eV at +1.", "These further numbers aren't settled. A state at a charge of +2 isn't counted, since some of the charge is in a band. If it is counted, then by DD-RSH-CAM's own states, at +3, +2 and +1, (+3/+2) lies 0.64 eV below the conduction-band bottom, and (+2/+1) lies 0.94 eV inside the conduction band. The energy of so spread an electron depends on the cell. At its one k-point, the perfect crystal's lowest empty level lies 0.88 eV above the conduction-band bottom, and the electron gains up to 0.43 eV by exchange with itself.", "In our tests on oxides of Zn, Cd or main-group metals, DD-RSH-CAM's gap was usually wider than the measured one, in nine of them by 0.7 eV on average. So this gap may be too wide, and levels may lie nearer one edge or both than is given."]}, "run_times": ["HSE06 single point, with a search for lower states, in our DFT code (72 atoms): 217 s on 8 vCPUs (AMD EPYC).", "HSE06 relaxation, with a search for lower states, in our DFT code (72 atoms): 137 s on 8 vCPUs (AMD EPYC).", "HSE06 band edges of the host in our DFT code (4 atoms): 7 s on 16 vCPUs (AMD EPYC).", "HSE06 relaxation of the host's own cell in our DFT code (4 atoms): 24 s on 8 vCPUs (Intel Xeon).", "HSE06 band edges of the host in our DFT code (4 atoms): 31 s on 8 vCPUs (Intel Xeon).", "HSE06 relaxation, with a search for lower states, in our DFT code, 3 runs (72 atoms): 16 to 20 s each on one H100.", "DD-RSH-CAM single point, with a search for lower states, in our DFT code (72 atoms): 311 s on 8 vCPUs (AMD EPYC).", "DD-RSH-CAM relaxation, with a search for lower states, in our DFT code (72 atoms): 222 s on 8 vCPUs (AMD EPYC).", "DD-RSH-CAM band edges of the host in our DFT code (4 atoms): 9 s on 16 vCPUs (AMD EPYC).", "DD-RSH-CAM relaxation of the host's own cell in our DFT code (4 atoms): 46 s on 8 vCPUs (Intel Xeon).", "DD-RSH-CAM band edges of the host in our DFT code (4 atoms): 44 s on 8 vCPUs (Intel Xeon).", "DD-RSH-CAM relaxation, with a search for lower states, in our DFT code, 3 runs (72 atoms): 26 to 33 s each on one H100.", "HSE06 single point of a reference in our DFT code, 2 runs (2 to 4 atoms): 20 to 28 s each on 8 vCPUs (AMD EPYC).", "r²SCAN single point, with a search for lower states, in our DFT code, 2 runs (72 atoms): 30 to 111 s each on 8 vCPUs (AMD EPYC, Intel Xeon).", "r²SCAN single point of a reference in our DFT code, 2 runs (2 to 4 atoms): 3 to 6 s each on 8 vCPUs (AMD EPYC)."]}